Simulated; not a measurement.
{"formula": "TiNbCr", "space_group": "Imma", "property": "magnetic ground state among collinear orders", "method": {"name": "r²SCAN", "program": "dft", "known_error": "On metals of V to Ni other than oxides and halides in our tests, it told rightly whether a magnet has a net moment or is an antiferromagnet in 82 of 96, made strong magnets' net moments 14% too large on average, and gave moments to 13 of 22 that have no magnetic order. Its competing phases and elements may have used any of our builds. Put on one zero, their energies agreed within 0.13 meV per atom in nine of ten, but about one magnetic run in fifty ended in another state."}, "notes": ["The moments are spins alone, and a site's is that within a sphere whose radius is about 0.4 of its atom's shortest bond.", "r²SCAN puts the magnetic metals Cr, Fe and Co too low in energy beside many of their compounds, so one that has been made can seem unstable, most of all where that element is among its competing phases.", "Plain r²SCAN's moments in the antiferromagnetic metals that we tested were about right where the measured ones are large, but 1 to 2 μB too high where those are about 2 μB or less. Plain r²SCAN also gives moments, small or large, to many metals that have no magnetic order."], "caution": "Some of these results are doubtful; see the notes after them.", "structure": {"cell": {"a": 5.089, "b": 5.344, "c": 7.25}, "sites": [["Ti", "4e", 0, 0.25, 0.6214], ["Nb", "4a", 0, 0, 0], ["Cr", "4c", 0.25, 0.25, 0.25]], "relaxed_in": "r²SCAN", "starting_structure": "a guess, made by putting other elements into a structure that a learned potential had relaxed, and scaling its cell"}, "values": {"magnetic_order": "antiferromagnetic", "kind_of_order_is_decided_in_this_method": true, "net_moment_μB_per_formula_unit": 0.0, "site_moments_μB": {"Cr": [2.0, -2.0]}, "list_of_orders": [{"order": "the ground state's order (spins opposed in all of the Cr–Cr pairs at 2.54 Å and none at 4.50 Å)", "energy_meV_per_magnetic_atom": -94}, {"order": "spins opposed in all of the Cr–Cr pairs at 2.54 Å and all at 4.50 Å", "energy_meV_per_magnetic_atom": -83}, {"order": "spins opposed in all of the Cr–Cr pairs at 2.54 Å and half at 4.50 Å", "energy_meV_per_magnetic_atom": -72}, {"order": "Cr opposed to Ti (spins opposed in none of the Cr–Cr pairs at 2.54 Å, all of the Cr–Ti pairs at 2.98 Å and none of the Cr–Cr pairs at 4.50 Å) (0.2 μB on Ti and 0.3 μB on Cr)", "energy_meV_per_magnetic_atom": 0}]}, "ground_state": {"method": "r²SCAN", "program": "dft", "energy_above_hull_meV_per_atom": 204}, "notes_on_the_results": {"notes": ["By their coarse meshes of k-points, the list's energies can be several meV off.", "Spins are opposed in all of the Cr–Cr pairs at 2.54 Å. The spins form alternating (100) layers, 2.5 Å apart.", "This is the lowest state found from 26 collinear starts. The list's distances and energies, per Cr, are from rougher runs with fewer k-points, on one structure close to the final one. With the two compared states relaxed and with the full k-points, this state lies 52 meV per Cr below the state without moments. The list leaves out further states, from −10.3 up."]}}